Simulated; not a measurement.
{"formula": "Mn2Rh3Zn", "space_group": "Cmmm", "property": "Bader charges", "method": {"name": "r²SCAN, with Bader's analysis of the density", "program": "our DFT code", "known_error": "In our tests on over 100 crystals, our DFT code's and VASP's mean charges of an element differed by 0.01 e in the median, and by about 0.3 e at most, in perchlorates, where our DFT code's match a calculation with all the electrons."}, "notes": ["Sites are numbered by element in the order of the structure's list, and are given only where an element's atoms differ by 0.05 e or more.", "A Bader charge is not an oxidation state: in a salt it's usually smaller, and in an alloy it also counts how the atoms share the space.", "Our own script averages the atoms' charges, and gives any maximum of the density on a bond between two like atoms of a non-metal or metalloid to those atoms.", "Electrons between the atoms, as in an electride, count as an atom's unless the density has a maximum there.", "The remaining notes are on the crystal's structure and ground state.", "r²SCAN can give a metal moments that are too large, or that the real one lacks, and can choose the wrong order.", "r²SCAN's large moments on Mn made several metals' volumes over 5% too large in our tests."], "caution": "The crystal's structure or ground state is in some doubt; see the notes after the results.", "values": {"mean_charges_e": {"Mn": 0.84, "Rh": -0.7, "Zn": 0.41}, "charges_of_unlike_sites_e": {"Rh1": -0.72, "Rh2": -0.68}, "mean_basin_volumes_Å3": {"Mn": 10.2, "Rh": 17.0, "Zn": 10.8}}, "structure": {"cell": {"a": 4.281, "b": 12.834, "c": 5.98}, "sites": [["Mn", "2a", 0, 0, 0], ["Mn", "2d", 0, 0, 0.5], ["Mn", "4i", 0, 0.3337, 0], ["Rh", "4l", 0, 0.5, 0.2505], ["Rh", "8n", 0, 0.1674, 0.252], ["Zn", "4j", 0, 0.3346, 0.5]], "relaxed_in": "r²SCAN", "starting_structure": "a calculated one from the Alexandria database"}, "ground_state": {"method": "r²SCAN", "program": "our DFT code", "energy_above_hull_meV_per_atom": 5, "magnetic_order": "antiferromagnetic"}, "notes_on_the_results": {"notes": ["The remaining notes are on the crystal's structure and ground state.", "In its magnetic order, a distortion shifts atoms by up to 0.01 Å, which is averaged out in the structure that is given."]}, "run_times": {"this_property": ["Our DFT code, r²SCAN single point with Bader charges (24 atoms, 288 k-points, spin-polarised): 5.5 min on 16 vCPUs (Intel Xeon)."]}}